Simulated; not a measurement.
{"material": "amorphous SiO₂/largely crystalline HfO₂ with an oxide layer of 50% Sc and 50% Ta, at 10.9×10¹⁴ cations/cm²", "family": "thinner and thicker dipole layers between amorphous silica and largely crystalline hafnia", "design": {"dopant": "Ta", "codopant": "Sc", "share": 50, "cations": 12}, "added_cations_1e14_per_cm2": {"Sc": 5.44, "Ta": 5.44}, "method": "Learned potentials made this structure. NEP89 quenched the two films, and PET-MAD relaxed them, and then, with every mass set to 25 u, melted the middle of the stack at 5000 K, held it at 3200 K for 4.5 ps, cooled it to 1400 K in 9 ps and then to 100 K, and relaxed it. r²SCAN at 500 eV (PAW, Γ point, dipole correction) then relaxed it for up to 12 steps, towards 0.12 eV/Å. Atoms tagged 0 stayed where the potentials put them, and those tagged 2 moved as one body. The undoped stacks' and crystalline oxides' values were calculated beforehand in the DFT code, with the same PAW files. A threshold shift is the vacuum step of a blank, which is the same stack with a layer of HfO₂, less this stack's. The blank's layer has as many cations as this one. What HSE06 adds to the blank is taken from a blank with eight. No cell was tested for whether bonds still join the silica to the hafnia.", "check_against_measurements": "At this dose the method failed its check. With La, Al and Y, mean shifts from the blank were 0.37 V off, where predicting no shift gives 0.29, though the three came out in the measured order. From the stack with no layer, which wasn't the check's zero, they were 0.20 V off. The measured values were interpolated or scaled from other doses, and the other elements and quantities are unchecked at this one. Measured with Sc alone, in other stacks: −0.05 V for a whole film of its oxide, with fixed charge taken out (Adachi et al., ECS Transactions 11(4), 157, 2007). Measured with Ta alone, in other stacks: about +0.1 V from a cap of unknown dose (Sato et al., VLSI Symposium 2008).", "limits": "There is no silicon channel, gate metal or fixed charge, and the layer was put at the interface by hand. The potentials have no explicit long-range electrostatics. PET-MAD's energies favour large dipoles more than r²SCAN's do, so it probably exaggerates differences between layers. The slab's free faces can set its gap. The melt's height is fixed by an assumed volume for each oxide, which the added thickness mostly repeats.", "note": "This is one small glass. Its step scatters from glass to glass by 0.6 to 1.2 V, depending on the layer, so only the mean of many is a prediction. A state's shares are as the DFT code divides it among the atoms, and another division would give other shares.", "zero_of_the_shifts": "The blank only adds HfO₂ to HfO₂, which should shift nothing, yet its vacuum step lies 0.41 ± 0.05 V from that of the stack with no layer, for an unknown cause. So the zero of these shifts is unsure by about that much, and those from the blank were mostly more negative than the measured ones. This layer's mean shift is negative from the blank and positive from the stack with no layer, so the calculation doesn't show which way it moves a threshold.", "threshold_shift_of_all_cells_V": {"mean": -0.111, "standard_error": 0.075, "cells": 128, "mean_from_the_stack_with_no_layer": 0.299}, "r2SCAN": {"vacuum_step_hafnia_less_silica_eV": -0.842, "slab_gap_eV": 3.326, "highest_filled_state_shares": {"O": 0.95, "Si": 0.0, "Hf": 0.05, "Ta": 0.0, "Sc": 0.0}, "lowest_empty_state_shares": {"O": 0.32, "Si": 0.0, "Hf": 0.02, "Ta": 0.54, "Sc": 0.12}, "threshold_shift_V": -1.074, "largest_force_left_eV_per_angstrom": 0.117, "dopants": {"Sc": {"effective_coordination_number": 4.78, "oxygen_bond_angstrom": 2.085, "share_of_its_oxygens_on_Si": 0.44, "share_of_its_oxygens_on_Hf": 0.32}, "Ta": {"effective_coordination_number": 4.95, "oxygen_bond_angstrom": 1.929, "share_of_its_oxygens_on_Si": 0.24, "share_of_its_oxygens_on_Hf": 0.44}}, "Si_O_Si_bridges": 40, "oxygens_on_one_Si": 16, "O_O_bonds": 0}, "structure_from_the_learned_potentials": {"cell_angstrom": [10.5, 10.5, 31.0], "elements": "O Si Si Si O O O Si O O O Si Si O Si O Si Si Si O Si O O Si O O O Si Si O O O O O Si O O Si O O Si O O O O Si O O Si O O O O Si O Si O O O Si Si O O Si O O O O O O O O O O O O O O O Hf O O O Hf O O O Hf O O Hf O Hf O O O O Hf O O O Hf O O Hf O O Hf Hf Hf O O O Hf O Hf O O O O O Hf Hf Hf Hf O O O Hf Hf O O Hf O O O Hf Hf Hf O Hf O O O Ta O O Ta O Sc O O O O Sc Sc O O Ta O O O O O Sc O O O Sc Ta O O O Sc Ta O O O Ta O", "tags": "001111000001101110010001101001100011101001111100110101001111100011011110122121111112121212212111211222211221211221212212121221111222122211212221111111111111111111111111111111111111", "positions_angstrom": [[3.377, 3.662, 6.126], [4.443, 4.417, 7.11], [6.882, 6.28, 9.316], [8.432, 9.204, 13.245], [6.527, 6.281, 12.832], [0.837, 5.112, 11.864], [4.053, 10.207, 8.575], [3.452, 9.07, 7.572], [10.32, 10.194, 5.94], [0.429, 7.787, 7.223], [9.6, 4.135, 7.437], [2.295, 8.174, 11.172], [4.43, 10.062, 10.155], [0.727, 4.237, 5.482], [3.483, 3.823, 14.771], [3.482, 0.639, 11.006], [1.363, 10.285, 16.309], [1.226, 7.245, 8.571], [0.24, 4.218, 8.556], [0.245, 0.964, 16.121], [5.361, 7.169, 7.054], [0.87, 9.965, 8.394], [9.397, 2.346, 5.449], [6.793, 0.638, 14.454], [0.829, 1.096, 10.314], [4.699, 8.564, 6.668], [7.522, 1.744, 11.016], [9.644, 3.925, 5.85], [10.428, 0.563, 9.07], [1.1, 7.712, 10.139], [8.928, 0.041, 9.571], [4.219, 6.012, 6.987], [7.773, 5.666, 8.082], [6.551, 6.678, 6.062], [1.874, 0.579, 11.454], [3.096, 4.454, 16.261], [10.13, 3.794, 9.987], [0.819, 9.331, 6.894], [8.612, 0.95, 17.876], [2.749, 7.837, 8.409], [1.814, 3.294, 6.329], [7.743, 6.988, 10.506], [1.739, 1.336, 12.858], [7.194, 9.548, 14.272], [2.716, 4.597, 13.561], [2.387, 5.388, 12.179], [6.019, 4.172, 6.717], [0.948, 5.666, 8.667], [7.628, 0.214, 10.585], [6.052, 10.229, 10.242], [9.992, 1.498, 7.816], [6.901, 9.82, 20.01], [1.41, 1.772, 5.918], [4.601, 4.266, 10.191], [2.364, 9.515, 6.444], [7.235, 5.285, 6.572], [2.482, 7.021, 12.306], [3.338, 5.012, 10.925], [8.738, 7.574, 13.016], [10.065, 4.167, 11.58], [7.966, 6.487, 12.037], [4.112, 3.984, 8.634], [5.928, 7.349, 8.582], [10.37, 1.303, 6.235], [5.938, 5.2, 10.04], [10.005, 2.909, 12.543], [1.483, 3.366, 7.927], [5.959, 8.704, 17.269], [3.814, 8.631, 10.708], [8.727, 5.07, 11.927], [5.066, 3.121, 11.206], [8.346, 4.826, 5.456], [1.548, 1.251, 21.818], [3.466, 5.343, 23.734], [10.465, 0.092, 23.731], [9.929, 3.235, 15.68], [6.965, 7.87, 23.544], [5.442, 1.558, 21.838], [1.108, 3.989, 20.783], [3.51, 8.21, 21.485], [5.206, 6.764, 21.821], [8.918, 3.702, 20.705], [7.596, 4.445, 14.66], [10.466, 3.869, 25.119], [8.532, 8.468, 18.192], [8.714, 2.575, 25.491], [6.562, 4.536, 20.683], [1.715, 1.206, 24.013], [3.501, 4.451, 19.392], [5.214, 7.828, 25.499], [3.466, 3.868, 25.116], [5.066, 4.039, 14.355], [5.217, 1.205, 24.013], [5.178, 3.077, 17.545], [3.557, 9.604, 19.868], [1.701, 9.207, 21.625], [3.464, 2.616, 23.53], [10.29, 7.427, 17.928], [8.678, 1.476, 21.891], [1.719, 5.015, 25.55], [3.465, 0.09, 23.728], [8.715, 6.461, 24.031], [1.715, 2.575, 25.484], [8.027, 1.519, 13.833], [1.795, 5.61, 20.007], [8.716, 10.272, 25.547], [10.466, 5.345, 23.738], [6.974, 8.354, 21.475], [10.464, 9.125, 25.126], [1.767, 0.16, 20.136], [8.637, 5.895, 18.142], [5.215, 2.574, 25.485], [10.458, 2.62, 23.532], [8.443, 5.528, 20.218], [5.216, 5.014, 25.549], [0.035, 8.029, 21.409], [10.456, 7.872, 23.544], [8.713, 7.829, 25.506], [3.253, 1.614, 19.618], [6.964, 2.618, 23.531], [8.656, 6.644, 21.871], [8.715, 1.208, 24.016], [7.112, 2.686, 21.429], [5.218, 6.457, 24.027], [6.967, 3.867, 25.119], [8.881, 9.157, 21.373], [5.196, 9.346, 21.767], [10.495, 1.224, 19.677], [5.171, 0.361, 20.259], [3.466, 9.123, 25.122], [6.967, 5.343, 23.736], [1.717, 10.27, 25.544], [0.001, 2.48, 21.367], [5.214, 10.27, 25.545], [1.713, 7.829, 25.498], [8.717, 5.016, 25.551], [5.091, 5.733, 19.979], [3.197, 2.923, 18.175], [6.966, 9.123, 25.125], [1.698, 6.646, 21.825], [1.716, 6.458, 24.027], [6.966, 0.09, 23.731], [3.463, 7.868, 23.542], [6.697, 1.905, 19.61], [9.971, 2.282, 17.334], [4.616, 6.463, 15.376], [3.428, 6.902, 19.966], [6.151, 5.626, 14.57], [8.043, 9.727, 11.797], [3.41, 0.675, 13.968], [1.924, 6.942, 15.092], [1.639, 9.5, 11.84], [5.536, 1.096, 13.479], [9.927, 6.746, 15.995], [10.052, 1.68, 13.999], [8.903, 10.149, 19.47], [6.912, 7.038, 19.851], [8.195, 3.358, 17.496], [2.981, 6.459, 16.442], [9.808, 9.752, 13.894], [0.526, 8.945, 16.719], [6.65, 1.159, 15.979], [0.321, 9.056, 19.479], [2.498, 0.231, 17.386], [6.506, 2.579, 12.399], [10.36, 6.517, 19.908], [1.578, 6.188, 17.939], [3.179, 2.273, 15.016], [8.809, 4.992, 16.138], [6.989, 7.269, 17.747], [3.361, 8.097, 17.31], [4.474, 10.083, 15.359], [5.515, 6.078, 18.068], [0.369, 8.165, 14.79], [6.717, 2.029, 17.671], [1.904, 9.883, 14.853], [1.12, 2.974, 17.94], [5.242, 0.543, 18.131], [4.323, 9.72, 17.103], [7.218, 6.522, 15.982]]}, "structure_after_r2SCAN": {"cell_angstrom": [10.5, 10.5, 31.0], "elements": "O Si Si Si O O O Si O O O Si Si O Si O Si Si Si O Si O O Si O O O Si Si O O O O O Si O O Si O O Si O O O O Si O O Si O O O O Si O Si O O O Si Si O O Si O O O O O O O O O O O O O O O Hf O O O Hf O O O Hf O O Hf O Hf O O O O Hf O O O Hf O O Hf O O Hf Hf Hf O O O Hf O Hf O O O O O Hf Hf Hf Hf O O O Hf Hf O O Hf O O O Hf Hf Hf O Hf O O O Ta O O Ta O Sc O O O O Sc Sc O O Ta O O O O O Sc O O O Sc Ta O O O Sc Ta O O O Ta O", "tags": "001111000001101110010001101001100011101001111100110101001111100011011110122121111112121212212111211222211221211221212212121221111222122211212221111111111111111111111111111111111111", "positions_angstrom": [[3.377, 3.662, 6.126], [4.443, 4.417, 7.11], [6.914, 6.303, 9.302], [8.591, 9.292, 13.169], [6.696, 6.413, 12.709], [0.959, 5.107, 11.752], [4.053, 10.207, 8.575], [3.452, 9.07, 7.572], [10.32, 10.194, 5.94], [0.429, 7.787, 7.223], [9.6, 4.135, 7.437], [2.298, 8.217, 11.13], [4.457, 10.076, 10.146], [0.727, 4.237, 5.482], [3.703, 3.888, 14.605], [3.525, 0.648, 11.028], [1.578, 10.351, 16.12], [1.226, 7.245, 8.571], [0.24, 4.218, 8.556], [0.498, 1.054, 15.95], [5.361, 7.169, 7.054], [0.87, 9.965, 8.394], [9.397, 2.346, 5.449], [6.97, 0.69, 14.31], [0.852, 1.122, 10.288], [4.699, 8.564, 6.668], [7.537, 1.798, 10.887], [9.644, 3.925, 5.85], [10.428, 0.563, 9.07], [1.089, 7.732, 10.128], [8.942, 0.023, 9.543], [4.219, 6.012, 6.987], [7.773, 5.666, 8.082], [6.551, 6.678, 6.062], [1.898, 0.62, 11.43], [3.381, 4.548, 16.089], [10.12, 3.779, 9.959], [0.819, 9.331, 6.894], [8.861, 1.064, 17.612], [2.749, 7.837, 8.409], [1.814, 3.294, 6.329], [7.84, 7.057, 10.405], [1.788, 1.394, 12.821], [7.386, 9.598, 14.245], [2.835, 4.648, 13.465], [2.476, 5.453, 12.112], [6.019, 4.172, 6.717], [0.948, 5.666, 8.667], [7.639, 0.251, 10.534], [6.07, 10.24, 10.21], [9.992, 1.498, 7.816], [7.196, 9.961, 19.723], [1.41, 1.772, 5.918], [4.656, 4.295, 10.167], [2.364, 9.515, 6.444], [7.235, 5.285, 6.572], [2.458, 7.085, 12.286], [3.463, 5.16, 10.874], [8.936, 7.678, 12.886], [10.15, 4.213, 11.526], [8.132, 6.603, 11.933], [4.112, 3.984, 8.634], [5.928, 7.349, 8.582], [10.37, 1.303, 6.235], [6.022, 5.192, 10.041], [10.075, 2.964, 12.473], [1.483, 3.366, 7.927], [6.183, 8.828, 17.089], [3.828, 8.649, 10.69], [8.87, 5.181, 11.859], [5.068, 3.132, 11.178], [8.346, 4.826, 5.456], [1.852, 1.401, 21.468], [3.803, 5.547, 23.442], [10.802, 0.296, 23.439], [10.177, 3.308, 15.491], [7.302, 8.074, 23.252], [5.764, 1.761, 21.574], [1.419, 4.169, 20.566], [3.83, 8.393, 21.192], [5.553, 6.964, 21.539], [9.242, 3.864, 20.406], [7.772, 4.456, 14.523], [10.803, 4.073, 24.828], [8.81, 8.592, 17.906], [9.051, 2.779, 25.199], [6.884, 4.707, 20.444], [2.052, 1.41, 23.721], [3.803, 4.613, 19.171], [5.552, 8.032, 25.207], [3.803, 4.072, 24.824], [5.259, 4.101, 14.116], [5.554, 1.409, 23.722], [5.507, 3.29, 17.345], [3.909, 9.752, 19.515], [2.034, 9.388, 21.27], [3.801, 2.82, 23.238], [10.553, 7.515, 17.671], [9.013, 1.649, 21.608], [2.056, 5.219, 25.258], [3.802, 0.294, 23.436], [9.052, 6.665, 23.739], [2.052, 2.779, 25.192], [8.182, 1.546, 13.642], [2.098, 5.773, 19.777], [9.053, 10.476, 25.255], [10.803, 5.549, 23.446], [7.273, 8.519, 21.192], [10.802, 9.329, 24.834], [2.081, 0.317, 19.758], [8.934, 6.031, 17.886], [5.552, 2.778, 25.194], [10.795, 2.824, 23.24], [8.75, 5.693, 19.959], [5.553, 5.218, 25.257], [0.352, 8.218, 21.122], [10.794, 8.076, 23.253], [9.05, 8.033, 25.214], [3.579, 1.774, 19.336], [7.301, 2.822, 23.239], [8.972, 6.823, 21.593], [9.052, 1.412, 23.724], [7.45, 2.869, 21.161], [5.555, 6.661, 23.735], [7.304, 4.071, 24.827], [9.189, 9.324, 21.079], [5.501, 9.541, 21.494], [10.789, 1.417, 19.298], [5.495, 0.552, 20.017], [3.803, 9.327, 24.831], [7.304, 5.547, 23.444], [2.054, 10.474, 25.252], [0.321, 2.63, 21.074], [5.551, 10.474, 25.253], [2.05, 8.033, 25.206], [9.054, 5.22, 25.259], [5.402, 5.875, 19.729], [3.505, 3.122, 17.928], [7.303, 9.327, 24.833], [2.018, 6.845, 21.556], [2.053, 6.662, 23.736], [7.303, 0.294, 23.439], [3.8, 8.072, 23.25], [7.02, 2.05, 19.38], [10.267, 2.394, 17.182], [4.864, 6.548, 15.193], [3.751, 7.058, 19.706], [6.369, 5.688, 14.411], [8.051, 9.79, 11.761], [3.607, 0.741, 13.81], [2.204, 7.059, 14.926], [1.641, 9.542, 11.79], [5.699, 1.102, 13.332], [10.207, 6.811, 15.72], [10.225, 1.716, 13.899], [9.182, 10.267, 19.169], [7.22, 7.191, 19.571], [8.524, 3.501, 17.348], [3.247, 6.566, 16.271], [9.985, 9.854, 13.755], [0.728, 9.012, 16.45], [6.858, 1.332, 15.778], [0.6, 9.205, 19.175], [2.645, 0.252, 17.282], [6.604, 2.655, 12.318], [10.66, 6.675, 19.664], [1.827, 6.276, 17.715], [3.407, 2.341, 14.878], [9.08, 5.07, 15.904], [7.265, 7.412, 17.484], [3.618, 8.177, 17.142], [4.645, 10.243, 15.297], [5.813, 6.191, 17.819], [0.628, 8.222, 14.534], [7.009, 2.199, 17.447], [2.154, 9.959, 14.676], [1.44, 3.141, 17.694], [5.543, 0.726, 17.9], [4.538, 9.849, 17.036], [7.495, 6.639, 15.73]]}, "run_times": ["melt and quench of 2 cells with the learned potential PET-MAD, 64 runs (180 atoms): 2,666 to 7,675 s each on 4 vCPUs (AMD EPYC, Intel Xeon).", "r²SCAN relaxation, 128 runs (180 atoms): 144 to 955 s each on 16 vCPUs (AMD EPYC, Intel Xeon).", "HSE06 single point, 4 runs (180 atoms): 532 to 933 s each on 16 vCPUs (AMD EPYC)."]}